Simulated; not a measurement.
{"formula": "LaPtAuSi2", "space_group": "P4/nmm", "property": "optical response and colour of a metal", "method": {"name": "r²SCAN", "program": "dft", "known_error": "In our tests on 21 metals, its reflectance near 633 nm missed the measured one by 4 percentage points in the median, but by 19 to 28 in copper, TiN and AuAl₂, and in an earlier test by 38 in VN."}, "notes": ["The spectrum is that of independent particles, without local fields or spin–orbit coupling. The free electrons' damping isn't calculated, but taken as 0.1 eV. The transitions between bands are smeared by 0.1 eV, and their lifetimes, which would smooth peaks and dips, are left out.", "A reflectance is a flat surface's at normal incidence, and the colour is that of its mirror reflection in daylight. They and ε are means over polarisations. The film is free-standing and has that mean ε, and the sunlight is AM1.5G. The sphere is far smaller than the wavelength, and a value for a range is a mean over photon energy.", "r²SCAN puts the filled d bands of Au too high, so any transitions from them begin too low, in a true metal by some tenths of an eV. r²SCAN misplaces the f levels of La, so the transitions from or to them are unreliable.", "The lowest plasmon is taken as the first energy at which ε₁ rises through zero with an ε₂ under 2, or under 5 if that zero is sharp. The strongest peak of energy loss can lie far higher. Over 8 eV ε₁ often grazes zero, so the plasmon can be many eV wide, and another zero could have counted. Its energy hasn't been tested against measurement."], "values": {"unscreened_plasma_energy_of_free_electrons_eV": 4.92, "least_unscreened_plasma_energy_over_polarisations_eV": 3.11, "polarisation_of_plasmon_and_onset": "across c", "lowest_plasmon_eV": 15.2, "interband_onset_eV": null, "reflectance_percent": {"450 nm": 45, "550 nm": 45, "633 nm": 45, "650 nm": 44}, "permittivity_at_633_nm": {"ε1": 3.8, "ε2": 15}, "interband_ε2": {"0.5 eV": 45, "0.75 eV": 27, "1 eV": 16, "1.25 eV": 16, "1.5 eV": 13, "2 eV": 15, "3 eV": 12, "5 eV": 8.1}, "colour_CIELAB": {"L*": 73, "a*": 0, "b*": 1, "C*": 1}, "sunlight_absorbed_by_an_opaque_piece_percent": 46, "daylight_through_a_10_nm_film_percent": 30, "width_of_hyperbolic_range_eV": 0.0, "absorption_of_a_small_sphere_in_water_um2_per_um3": {"400 to 700 nm": 16, "700 to 1350 nm": 8.8}, "mean_interband_ε2_from_800_to_2500_nm": 21}, "structure": {"origin_choice": 2, "cell": {"a": 4.34, "c": 10.044}, "sites": [["La", "2c", 0.25, 0.25, 0.2571], ["Pt", "2c", 0.25, 0.25, 0.6142], ["Au", "2a", 0.75, 0.25, 0], ["Si", "2b", 0.75, 0.25, 0.5], ["Si", "2c", 0.25, 0.25, 0.8564]], "relaxed_in": "r²SCAN", "starting_structure": "a guess, made by putting other elements into another crystal's structure, and relaxing or resizing it with learned potentials"}, "ground_state": {"method": "r²SCAN", "program": "dft", "energy_above_hull_meV_per_atom": 0, "magnetic_order": "none"}, "notes_on_the_results": {"notes": ["The free electrons' plasma energy is 4.92 eV (5.6 across c and 3.1 along c). The plasmon is given for light polarised across c, where the crystal conducts best. That polarisation's ε₁ first rises through zero at 1.57 eV, but with an ε₂ of 11 that is too damped to count as a plasmon. The lowest zero that is sharp, or has little loss, is the plasmon at 15.20 eV.", "For light polarised across c, the ε₂ of the transitions between bands is already over 1 at 0.3 eV, the lowest energy that is looked at, so no onset is given. A clear window, in which it stays under 1 just above the plasmon, is looked for only where the plasmon lies under 5 eV.", "At 633 nm, depending on the polarisation, it reflects 46% across c and 43% along c, a contrast of 3 points.", "The absorption of a small sphere of it in water has no strong, clear peak between 0.5 and 5 eV, but rises to 56 μm² per μm³ by 5 eV. The sphere's plasmon needs ε₁ near −3.5 and a small ε₂.", "From 6.33 eV to 7.05 eV, ε₁ is negative for one polarisation and positive for another, and that is the widest of several such stretches. But to count as hyperbolic it has to be larger in size than ε₂ in both, and no such range is 0.05 eV wide. Within that stretch it comes nearest at 6.49 eV, where ε is 0.73 + 6.9i across c and −0.84 + 7.7i along c."]}, "run_times": {"this_property": ["r²SCAN single point with independent-particle optics (10 atoms, 294 k-points, 147-point k-mesh for the optics, 148 bands, k·p interpolation between the k-points): 84 s on 4 vCPUs (AMD EPYC)."]}}